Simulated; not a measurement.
{"fragment": "Rh", "formula": "Rh", "covered_by": "CO*, 8 in the cell, or 7.9 a nm²", "face": "Rh(111)", "about": "Part of a network of reactions for the thermal atomic layer deposition of Rh on itself. The slab was cut from the crystal at rev-vdW-DF2's lattice (a = 3.811 Å), and is 6.6 Å thick, with its lowest 50% of atoms held. In rev-vdW-DF2's tests of this slab with Cl, CO and an adatom, a finer k-mesh than the energies' moved an energy of adsorption by up to 0.01 eV (0.6%), a wider cell (where the site was the same) by 0.04 eV (2.1%), and more held layers by 0.06 eV (3.0%), where the percentages are of those energies' mean size. The clean slab has no moment in rev-vdW-DF2, but r²SCAN+rVV10 has a magnetic state that is 3 meV an atom lower, which isn't used.", "method": "Plane-wave PAW DFT in our DFT code. rev-vdW-DF2 made the structures and vibrations, from starts that learned potentials proposed, and r²SCAN+rVV10, optB88-vdW and RPBE are single points on those structures. optB88-vdW is close kin to rev-vdW-DF2, so their agreement shows little. RPBE has no dispersion, so it binds large fragments too weakly, to the slab and to each other. A star marks what is adsorbed. Energies are electronic, with no zero-point energy unless they say so. PET-MAD ran with D3 dispersion. The slab is Rh64, with its lowest 32 atoms held, in a cell of 1.01 nm² by 22.5 Å, with a dipole correction. Its k-mesh is 2×2 shifted for structures and 3×3 shifted for energies, which are extrapolated from a Gaussian smearing of 0.2 eV. Each energy had a search for lower electronic states. rev-vdW-DF2's also tested for a magnet, and the other methods have spin only where it found one. In a bond or a structure the slab's atoms are marked (s) and the layer's (l), and z is from the slab's highest atom under the layer alone. Atoms count as bonded within 1.22 times the sum of their covalent radii plus 0.1 Å, and hollows of different stacking aren't told apart. Wavenumbers are with the slab held still, so by the reduced mass the stretch of a bond to one of its atoms is too low, by up to about half where that atom is much the lighter. The layer is held still too, so the stretch of a heavy atom's bond to one of its light atoms can be several times too low. The layer's copies are spectators, and whatever the equation names is added to them. Every structure has that same count, which stay whole on the slab but are arranged anew, and its energy is taken against the layer alone, as its own search arranged it, which needn't be the lowest way. What is added can squeeze the spectators into the rest of a small cell, which can cost more than on a wide face at this coverage. Only a metal atom that is added, bare or in a complex, may bond to spectators, and not if one of its ligands is their like. Any other bond to one counts as another species, and so as another step. Whether such a layer would form, or last at a process's temperature, isn't tested here.", "the_layer_alone_in_rev-vdW-DF2": {"copies_by_their_bonds": {"C to 3 Rh": 8}}, "known_errors": ["Against 9 binding energies of H, O and small molecules on Ru, Rh and Ir, derived from measurements, the mean absolute error was 0.33 eV (29% of the mean size) in rev-vdW-DF2, 0.49 (43%) in r²SCAN+rVV10, 0.33 (29%) in optB88-vdW and 0.29 (25%) in RPBE. In rev-vdW-DF2, all of them were too strong. RPBE's error is mostly that of NH₃ and two alkanes, which it binds too weakly or not at all. In rev-vdW-DF2, 7 differences between them of over 0.2 eV (0.61 on average) were 25% off, and 100% had the right sign. So rev-vdW-DF2 missed our pass mark (0.2 eV and 25%, with differences under 50% off and 85% right in sign). Trends between faces are barely tested. No measured case had a halogen, a precursor or a large ligand, or was on Mo or a compound.", "That check is of clean faces. Among spectators only two values were checked, water's binding among O on Ru and CO's barrier to burning among O on Rh (with 0.44 of a layer, against the measured 0.5), and the mean absolute error was 0.18 eV (20% of the mean size) in rev-vdW-DF2, 0.33 (37%) in r²SCAN+rVV10, 0.18 (21%) in optB88-vdW and 0.27 (30%) in RPBE. These are too few for a pass.", "A lower arrangement may exist. A fragment that is no step's reactant has seldom had such a start.", "Of 161 random states and tops on covered faces, a search twice as long from another seed found one lower by over 0.1 eV for 29 (18%), by 1.12 eV at most, and only a higher one for 25. It found one for 1 of the 2 that had none.", "In 14 random cases with no spin in the narrower cells, VASP's r²SCAN+rVV10 gave the saddles' heights over their two ends within 0.008 eV of this program's on average (1.0% of their mean size), and 0.04 eV at worst."], "search": "The learned potential PET-MAD relaxed 72 starts, and then 32 changes to the lowest. Another learned potential relaxed the lowest again. DFT relaxed 5 of the proposed structures.", "reaction": "Rh(solid) → Rh*", "its_energy_eV": {"covered": {"rev-vdW-DF2": 1.53, "r²SCAN+rVV10": 1.33, "optB88-vdW": 1.42, "RPBE": 1.58, "range": "0.25 eV, 17% of their mean size (0.20 eV without RPBE)", "signs": "agree"}, "clean": {"rev-vdW-DF2": 1.55, "r²SCAN+rVV10": 1.62, "optB88-vdW": 1.47, "RPBE": 1.36}}, "rise_from_the_clean_face_eV": {"rev-vdW-DF2": -0.02, "r²SCAN+rVV10": -0.29, "optB88-vdW": -0.05, "RPBE": 0.22, "range": "0.51 eV, 352% of their mean size (0.27 eV without RPBE)", "signs": "differ, but only by RPBE's"}, "in_rev-vdW-DF2": {"bonded": "Rh to 3 Rh; Rh to a spectator's O (×2)", "bonded_on_the_clean_face": "Rh to 3 Rh", "bonds_to_the_slab_Å": {"Rh1–Rh(s)": [2.6, 2.69, 2.69]}, "bader_charge_e": 0.56, "work_function_eV": {"the_layer_alone": 7.17, "with_it": 6.42}, "wavenumbers_cm-1": "106 175 182", "to_the_nearest_spectators_Å": ["Rh1–O(l) 2.09", "Rh1–O(l) 2.09", "Rh1–C(l) 3.03"], "structure_Å": "Rh1 0.00 0.00 2.07; Rh(s) 0.01 1.57 0.00; Rh(s) 1.31 -0.81 -0.13; Rh(s) -1.30 -0.82 -0.13; O(l) -2.07 0.08 2.39; O(l) 2.07 0.07 2.39; C(l) 0.00 -3.02 1.88"}, "run_times": ["a search for a fragment's layers with the learned potential PET-MAD (104 atoms): 1,546 s on 16 vCPUs (AMD EPYC).", "anneals by molecular dynamics, and relaxations with a learned potential, and not DFT (80 atoms): 103 s on one shared H100.", "relaxations with a learned potential, and not DFT, 2 runs (80 to 81 atoms): 1 to 2 s each on one shared H100.", "rev-vdW-DF2 relaxation of a slab in our DFT code, 9 runs (80 to 81 atoms): 43 to 182 s each on 16 vCPUs (AMD EPYC).", "rev-vdW-DF2 single point on a slab in our DFT code, with a search for lower electronic states, 4 runs (80 to 81 atoms): 22 to 773 s each on 16 vCPUs (AMD EPYC, Intel Xeon).", "a search for a fragment's poses with the learned potential PET-MAD (65 atoms): 33 s on 16 vCPUs (AMD EPYC).", "a search for a fragment's poses among spectators with the learned potential PET-MAD (81 atoms): 253 s on 16 vCPUs (AMD EPYC).", "r²SCAN+rVV10 single point on a slab in our DFT code, with a search for lower electronic states, 2 runs (80 to 81 atoms): 198 to 214 s each on 16 vCPUs (AMD EPYC, Intel Xeon).", "optB88-vdW single point on a slab in our DFT code, with a search for lower electronic states, 2 runs (80 to 81 atoms): 42 to 229 s each on 16 vCPUs (AMD EPYC, Intel Xeon).", "RPBE single point on a slab in our DFT code, with a search for lower electronic states, 2 runs (80 to 81 atoms): 38 to 61 s each on 16 vCPUs (AMD EPYC, Intel Xeon).", "rev-vdW-DF2 force constants of an adsorbate by finite differences in our DFT code (81 atoms): 116 s on 16 vCPUs (Intel Xeon)."]}